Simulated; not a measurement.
{"property": "capture of carriers at a defect's level", "host": "rutile GeO₂", "formula": "GeO2", "space_group": "P4_2/mnm", "defect": "Sc on a site of Ge", "symbol": "Sc_Ge", "level": "(0/-1)", "series": ["Capture at the levels of Sc_Ge in rutile GeO₂", "Capture at the (0/-1) level of Sc_Ge in rutile GeO₂, alone and with a neighbouring defect", "Capture at the (0/-1) level of defects on a site of Ge in rutile GeO₂", "Capture at the (0/-1) level of Sc on a cation's site, in several hosts"], "method": "Every value is calculated by DFT, and not measured, in our plane-wave PAW DFT code. Each is under its method's name: the screened hybrid HSE06; DD-r²SCAN, which is r²SCAN with a share of 1/ε∞ = 0.249 of unscreened exact exchange; the middle-range hybrid HISS; or plain r²SCAN, whose gap is too narrow. The cell has 144 sites, on r²SCAN's lattice, with one mean-value k-point and smooth cutoffs centred on 510 eV (HSE06 and HISS) and 540 eV (DD-r²SCAN and r²SCAN). Each charge's start came from a search of many sites, shapes and spins in r²SCAN and HSE06. HSE06 relaxed those starts. To find two states that a downhill path joins, one charge's structure is then given the other charge and relaxed. Each method relaxed both states at those spins, and followed each along the line through the minima, with closed shells kept unpolarised. Lower electronic states were searched for at both minima's structures, and not at the other points. The points take a looser SCF tolerance than the default, which moved a test's energy by under 0.2 meV. Where the carrier leaves its orbital on the defect, the difference of the two curves is extended as a straight line. Levels have Kumagai and Oba's correction (Phys. Rev. B 89, 195205), and count from that method's own band edges. The ions beyond the cell are added, as a second vibration that a point charge displaces, to the relaxation energies, Huang–Rhys factors, light, barriers and cross-sections. Cross-sections follow Alkauskas, Yan and Van de Walle (Phys. Rev. B 90, 075202), on each method's anharmonic curves. All take HSE06's electron–phonon coupling with the bands within 26 meV of the edge, uncorrected for the cell's charge, and a point charge's Sommerfeld factor at HSE06's harmonic mean mass. That analysis is by our own code. There is no spin–orbit coupling, dispersion term, vibrational entropy or narrowing of the gap by vibrations.", "lab_check": {"result": "This kind missed most of the marks that were set before it was compared with measurements. Only its levels passed. The figures are HSE06's, mostly for Si, Ge and GaN, and no gate oxide or silicon nitride was checked.", "levels": "Passed in HSE06 and DD-r²SCAN, and missed in the other two. 55 of 57 were found, and missed by 0.13 eV on average (10% of the gap), and by up to 0.67. DD-r²SCAN's missed by 0.13, HISS's by 0.18 and r²SCAN's by 0.28. Differences within a host missed by 0.14 eV, which is 90% of their mean size, though those over 0.2 eV had the right sign in 93% of pairs. The only three in oxides (Ga₂O₃ and ZnO) were all about 0.4 eV too shallow (34 to 71% of their depth). HSE06's gaps of GaN and AlN are 8% too narrow, and the other hybrids' 5 to 16% too wide. Oxides' gaps may be further off.", "relaxation_energies": "Missed. 20 were too large by 0.17 eV on average (53% of the measured mean), as an offset and not a factor, and the other hybrids' were larger still. In GaN about 0.07 eV of that comes from how the measured ones are defined. Changes within a host were good to 28%, and those over 0.1 eV had the right sign in 96% of pairs. Ten phonon energies were 37% too low, largely as they leave out the ions beyond the cell.", "light": "Missed. All 16 energies were too low, by 0.45 eV on average (17%; DD-r²SCAN's missed by 12% and HISS's by 11%) and by up to 1.3 in ZnO, though changes over 0.2 eV within a host all had the right sign. Ten widths in GaN were within 11% on average, but their order was unreliable.", "cross_sections": "Missed badly. 30 of 44 got a value. The 16 that release under three times their relaxation energy were off by a median factor of 10, and by up to 10⁵. The other 14 were off by a median factor of about 6,000, and by up to 10¹⁰ or more, nearly all too low, as were all 7 at attractive centres.", "barriers": "Missed. The cross-sections' own had a value for only 11, which missed by 0.02 eV on average, or as much as their size. Of the 16 classical barriers on the curves, 8 were under 0.1 eV, and the rest were 0.12 to 2.3 eV. So a high barrier or a small cross-section here doesn't show that the real capture is slow."}, "known_error": "A random sample, of 69 levels of 25 defects, was repeated in HSE06 in a cell about twice as large, at one k-point. In gaps over 2 eV the levels moved by 0.3% of the gap on average, the relaxation energies by 1.5% of their mean and the barriers by 5% of theirs. In narrower gaps those were 1.3%, 7% and 27%, the last mostly in a few cases. Cross-sections typically moved under twofold, but at worst by over 10⁵ (in Ge). By the later, fuller set of those repeats, about one in nine distances between the minima, and one in seven Huang–Rhys factors, moved by 10% or more. Searching 26 crossings in all coordinates changed their barriers by about 20% of their mean, and lowered 5 by over 0.1 eV. In a small cell, VASP's HSE06 repeated 172 sums of the two relaxation energies to 0.3% of their mean in the wider gaps, and to 0.5% in the narrower. In one more it ended in another electronic state, and was 55% higher. A barrier that rests on an extended curve is rough. Searching 47 defects again, with three times the random moves, found a state that was over 0.1 eV lower at 5 of their 154 stable charges (3%), all in oxides.", "definitions": "Q is the mass-weighted distance along the straight line from the higher charge's minimum (x = 0) to the lower's (x = 1). A charge's relaxation energy is its energy at the other's structure above its own minimum. Its phonon energy is from the cell's curvature along Q about that minimum, and its Huang–Rhys factor counts the phonons in its relaxation. A barrier on the curves is the least classical energy at which the two states meet, with the carrier at its band's edge. Tunnelling or a crossing off the line can make a real activation energy far lower, and a repulsive centre's field adds to it. Marcus's is (released − λ)²/4λ, for the mean relaxation energy λ, where the two are within twofold. A capture is inverted if it releases more than the final charge's relaxation energy. Light's energies are vertical ones, between the level and that band's edge. They're given where they lie in the gap and both charges keep the carrier on the defect, and don't show that it glows. A width is at half height, for a Gaussian. It takes one vibration along the line for all those in the cell, and so is narrower than they would give wherever soft and stiff ones both take part. A cross-section is for direct capture by many phonons alone, into one final structure, and is the coefficient over √(3kT/m), with the density-of-states mass. It leaves out capture through excited or hydrogen-like states, other vibrations, Auger capture and light, so a real one can be far larger. The carrier is taken to be in its band, though many oxides trap holes by themselves. A host's atom between the sites, with an empty site beside it, has sometimes just swung aside by about 1 Å, with its bonds whole. A small v is a vacancy.", "notes_with_values_in_HSE06_unless_they_name_another_method": ["Some of these results are doubtful; see the notes after them."], "band_gap_eV": {"HSE06": 3.77, "DD-r²SCAN": 5.0, "HISS": 5.04, "r²SCAN": 2.5}, "level_above_valence_band_eV": {"HSE06": 0.25, "DD-r²SCAN": 0.91, "HISS": 0.84}, "distance_between_the_minima_u½Å": {"HSE06": 2.07, "DD-r²SCAN": 2.27, "HISS": 2.37}, "longest_move_of_an_atom_Å": {"HSE06": 0.15, "DD-r²SCAN": 0.16, "HISS": 0.17}, "part_of_each_relaxation_energy_from_ions_beyond_the_cell_eV": 0.32, "states": [{"charge": 0, "net_spin_μB": 1, "structure_in_HSE06": "One Sc lies on a 6-fold site of Ge, with 6 O at 1.96 to 2.16 Å.", "relaxation_is_a_rough_one_from_an_extended_curve_in": "HSE06, DD-r²SCAN and HISS", "relaxation_energy_eV": {"HSE06": 0.89, "DD-r²SCAN": 1.3, "HISS": 1.39}, "phonon_energy_meV": {"HSE06": 37, "DD-r²SCAN": 40, "HISS": 41}, "Huang_Rhys_factor": {"HSE06": 19.0, "DD-r²SCAN": 28.0, "HISS": 30.0}}, {"charge": -1, "net_spin_μB": 0, "structure_in_HSE06": "One Sc lies on a 6-fold site of Ge, with 6 O at 2.02 to 2.03 Å.", "relaxation_energy_eV": {"HSE06": 1.3, "DD-r²SCAN": 1.47, "HISS": 1.56}, "phonon_energy_meV": {"HSE06": 46, "DD-r²SCAN": 45, "HISS": 45}, "Huang_Rhys_factor": {"HSE06": 25.0, "DD-r²SCAN": 29.0, "HISS": 31.0}}], "electron_capture": {"reaction": "Sc_Ge(0) + e⁻ → Sc_Ge(-1)", "centre": "neutral", "energy_released_eV": {"HSE06": 3.52, "DD-r²SCAN": 4.09, "HISS": 4.2}, "Marcus's_barrier_eV": {"HSE06": 1.36, "DD-r²SCAN": 1.31, "HISS": 1.26}, "emitted_light_eV": {"HSE06": 2.23, "DD-r²SCAN": 2.62, "HISS": 2.64}, "its_width_at_0_K_eV": {"HSE06": 0.65, "DD-r²SCAN": 0.66, "HISS": 0.67}, "doubts_on_the_cross_section": "The coupling along the line is very weak, as it is where symmetry forbids it, so other vibrations, or a band just past the edge, may carry the capture.", "direct_multiphonon_cross_section_at_300_K_cm²": {"HSE06": "under 1e-24", "DD-r²SCAN": "under 1e-24", "HISS": "under 1e-24"}, "in_HSE06": {"coupling_eV_per_u½Å": 0.0, "coupling_taken_at": "Sc_Ge(0)", "Sommerfeld_factor_at_300_K": 1.0}}, "hole_capture": {"reaction": "Sc_Ge(-1) + h⁺ → Sc_Ge(0)", "centre": "attractive", "energy_released_eV": {"HSE06": 0.25, "DD-r²SCAN": 0.91, "HISS": 0.84}, "barrier_rests_on_an_extended_curve_in": "HSE06, DD-r²SCAN and HISS", "barrier_on_the_curves_eV": {"DD-r²SCAN": 0.03, "HISS": 0.06}, "Marcus's_barrier_eV": {"HSE06": 0.16, "DD-r²SCAN": 0.04, "HISS": 0.07}, "absorbed_light_that_frees_the_carrier_eV": {"HSE06": 1.54, "DD-r²SCAN": 2.38, "HISS": 2.4}, "doubts_on_the_cross_section": "A value over 3.3e-14 cm² passes what s-wave scattering allows at 300 K, so it only shows that the capture is very fast.", "direct_multiphonon_cross_section_at_300_K_cm²": {"HSE06": 3.4e-14, "DD-r²SCAN": 1.1e-12, "HISS": 4.2e-13}, "its_range_among_the_hybrids_in_decades": 1.5, "in_HSE06": {"coupling_eV_per_u½Å": 0.16, "coupling_taken_at": "Sc_Ge(0)", "Sommerfeld_factor_at_300_K": 14.0, "coefficient_at_300_K_cm³_per_s": 3.5e-07, "cross_section_cm²": {"150 K": 1.9e-14, "450 K": 5.5e-14}, "its_activation_energy_near_300_K_eV": 0.03}}, "agreement_between_methods": {"the_level_lies": {"in the gap's lower half": "HSE06, DD-r²SCAN and HISS"}, "the_lower_barrier_on_the_curves_is": {"the hole's": "HSE06, DD-r²SCAN and HISS"}, "the_electron's_capture_is": {"inverted": "HSE06, DD-r²SCAN and HISS"}, "the_hole's_capture_is": {"not inverted": "HSE06, DD-r²SCAN and HISS"}, "range_of_λ_among_the_hybrids_as_percent_of_its_mean": 29}, "atoms_in_HSE06": {"orbital_that_takes_the_carrier": "By Löwdin's projections at x = 0.5 and one k-point, which can make like atoms differ, it has 49% on O6 (mostly p), and 9% on the half of the atoms that is furthest from the defect.", "bonds_and_near_distances_that_change_most_Å_from_0_to_-1": ["O6–Sc1 2.159 → 2.025", "Ge2–O6 1.974 → 1.841", "O6–Ge1 1.950 → 1.832", "Ge2–O8 1.824 → 1.924", "O1–Sc1 1.958 → 2.025", "O7–Ge1 1.815 → 1.878"], "columns": "atom | place at x = 0, in Å from the defect's middle | move to x = 1, in Å | moments at x = 0 and 1, in μB | Bader charges likewise", "nearest_atoms": ["Sc1 | 0.00 0.00 0.00 | 0.08 -0.08 0.05 | 0.01 0.00 | 2.17 2.18", "O1 | -0.83 0.83 -1.56 | 0.01 -0.01 0.04 | 0.00 0.00 | -1.34 -1.35", "O2 | -0.82 0.82 1.65 | 0.00 0.00 -0.01 | 0.01 0.00 | -1.34 -1.35", "O3 | -1.34 -1.52 0.07 | -0.02 0.00 -0.01 | 0.02 0.00 | -1.32 -1.33", "O4 | 1.52 1.34 0.07 | 0.00 0.02 -0.01 | 0.02 0.00 | -1.32 -1.33", "O5 | 0.96 -0.96 -1.51 | 0.01 -0.01 -0.02 | 0.00 0.00 | -1.34 -1.35", "O6 | 0.99 -0.98 1.65 | -0.01 0.01 -0.02 | 0.75 0.00 | -0.83 -1.35", "Ge1 | 0.01 -0.01 3.02 | 0.07 -0.07 -0.07 | 0.01 0.00 | 2.64 2.64", "Ge2 | 2.38 -2.38 1.50 | -0.10 0.10 0.02 | 0.01 0.00 | 2.63 2.64", "O7 | -0.80 0.80 4.43 | 0.02 -0.02 -0.04 | 0.00 0.00 | -1.32 -1.32", "O8 | 3.67 -3.67 1.49 | -0.03 0.03 0.00 | 0.00 0.00 | -1.33 -1.32"]}, "curves_in_HSE06": {"columns": "x | Q in u½Å | the cell's energy in eV above its own minimum, of Sc_Ge(0) | of Sc_Ge(-1). Brackets mark a point that the curve leaves out, as one charge's electrons are changing their state there or before it, and a dash one that wasn't obtained.", "points": ["-1.81 | -3.73 | 2.603 | 6.788", "-1.33 | -2.76 | 1.402 | 4.824", "-0.89 | -1.83 | 0.607 | 3.237", "-0.48 | -0.99 | 0.173 | 2.050", "0.00 | 0.00 | 0.000 | 0.973", "0.25 | 0.52 | 0.040 | 0.558", "0.50 | 1.03 | 0.133 | 0.254", "0.75 | 1.55 | (0.186) | 0.065", "1.00 | 2.07 | (0.184) | 0.000", "1.37 | 2.83 | (0.339) | 0.151", "1.73 | 3.58 | (0.789) | 0.615", "2.09 | 4.31 | (1.571) | 1.417", "2.45 | 5.06 | (2.750) | 2.620"]}, "host_crystal": {"primitive_cell_Å": ["0.0000 0.0000 2.8701", "4.4116 0.0000 0.0000", "0.0000 4.4116 0.0000"], "supercell_matrix": [[3, 0, 2], [-3, 2, 0], [-3, 0, 2]], "nearest_image_Å": 12.3, "means_over_directions_in_r²SCAN": {"optical_permittivity": 4.02, "static_permittivity": 13.1, "mean_longitudinal_optical_phonon_meV": 91}, "masses_of_one_band_and_valley_in_HSE06": {"electron": {"density_of_states": 0.27, "harmonic_mean": 0.27}, "hole": {"density_of_states": 1.3, "harmonic_mean": 1.3}}}, "notes_on_the_results": {"notes_with_values_in_HSE06_unless_they_name_another_method": ["In DD-r²SCAN the carrier changes its orbital on the defect between the minima. The curves keep to one orbital, so barriers beyond that change are less sure.", "In r²SCAN a carrier spread over the cell on relaxing, so there are no values."]}, "run_times": ["HSE06 relaxation and search for lower electronic states in our DFT code, 3 runs (144 atoms): 18 to 23 s each on one H100.", "HSE06 in our DFT code: both charges' relaxations, the points of both curves, and the searches for lower electronic states (144 atoms): 145 s on one H100.", "HSE06 relaxation of the perfect supercell, and band edges in the primitive cell, in our DFT code (144 atoms): 15 s on one H100.", "HSE06 electron–phonon couplings with the band edges in our DFT code (144 atoms): 78 s on one H100.", "DD-r²SCAN in our DFT code: both charges' relaxations, the points of both curves, and the searches for lower electronic states (144 atoms): 181 s on one H100.", "DD-r²SCAN relaxation of the perfect supercell, and band edges in the primitive cell, in our DFT code (144 atoms): 16 s on one H100.", "HISS in our DFT code: both charges' relaxations, the points of both curves, and the searches for lower electronic states (144 atoms): 239 s on one H100.", "HISS relaxation of the perfect supercell, and band edges in the primitive cell, in our DFT code (144 atoms): 26 s on one H100.", "r²SCAN in our DFT code: both charges' relaxations, the points of both curves, and the searches for lower electronic states (144 atoms): 513 s on 32 vCPUs (AMD EPYC 9755).", "r²SCAN relaxation of the perfect supercell, and band edges in the primitive cell, in our DFT code (144 atoms): 33 s on 32 vCPUs (Intel Xeon)."]}